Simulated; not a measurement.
{"formula": "CrCl3", "space_group": "C2/m", "property": "relaxed structure and ground state", "method": {"name": "revPBE+D3", "program": "dft", "in_general": "The crystal is relaxed with density functional theory in a plane-wave PAW code, using revPBE+D3, with spin. That is revPBE, a GGA functional, with the D3(BJ) correction for dispersion forces. DFT starts from a learned potential's guess (PET-MAD or PET-OMat) where that lies near the starting structure, and from the starting structure too where the guess goes far. A few collinear magnetic orders are tried wherever a moment survives, and the relaxation keeps the starting symmetry unless such an order lowers it. All this is at 0 K, for perfectly ordered crystals, without zero-point energy, spin–orbit coupling or a Hubbard U.", "caveats": ["An early structure has it in P3₂12. This is the accepted one at room temperature, in C2/m."]}, "caution": "Some of these results are doubtful; see the notes after them.", "structure": {"cell": {"a": 5.923, "b": 10.215, "c": 5.997, "beta": 108.78}, "sites": [["Cr", "4g", 0, 0.1654, 0], ["Cl", "4i", 0.2281, 0, 0.2394], ["Cl", "8j", 0.2504, 0.3254, 0.2337]], "relaxed_in": "revPBE+D3", "starting_structure": "a calculated one from the Materials Project", "before_relaxation": {"space_group": "C2/m", "cell": {"a": 6, "b": 10.383, "c": 6.29, "beta": 107.49}, "sites": [["Cr", "4g", 0, 0.1667, 0], ["Cl", "4i", 0.2135, 0, 0.2234], ["Cl", "8j", 0.2481, 0.3222, 0.2224]]}}, "values": {"volume_Å3_per_atom": 21.47, "density_g_per_cm3": 3.06, "formation_energy_eV_per_atom": -1.311, "band_gap_eV": 1.88, "least_direct_gap_eV": 1.92, "magnetic_order": "antiferromagnetic", "net_spin_moment_μB_per_formula_unit": 0.0, "largest_atomic_spin_moment_μB": 2.63}, "notes_on_the_results": {"notes": ["Relaxed CrCl₃: space group C2/m, 8 atoms in the primitive cell, 21.47 Å³ per atom, 3.06 g/cm³", "Neighbours: Cr has 6 Cl at 2.34 Å [CrCl₆ octahedron, angles 86 to 93°]. Cl1 has 2 Cr at 2.34 Å (92° apart). Cl2 has 2 Cr at 2.34 Å (94° apart). The shortest Cr–Cr distance is 3.38 Å.", "The strongest bonds, judged by their lengths, form layers, and the shortest contact between those is Cl–Cl at 3.55 Å.", "Formation energy: −1.311 eV per atom, from antiferromagnetic bcc Cr (space group Im-3m) and Cl₂ molecules.", "D3's coefficients for Cr aren't steady in this crystal. As its lengths go from 85% to 102%, their change moves D3's energy by 144 meV per atom, by the program s-dftd3. In our tests of HSE06+D3, crystals in which it moved by over 8 meV per atom typically came out 2% larger in volume than in r²SCAN+rVV10, and others 3% smaller. So this cell and its energy may be false.", "Magnetism: undecided, since the lowest states are too close to rank with confidence. One has a net moment of 3.0 μB per formula unit, and the results here are for another, which is antiferromagnetic, with no net moment. Spins are opposed in all of the Cr–Cr pairs at 3.38 Å and in none at 3.43 Å. The spins form (010) layers 1.7 to 3.4 Å apart, two up and two down. The moments within atomic spheres, whose radii are about 0.4 of each atom's shortest bond and so grow with it, are Cr ±2.63 μB.", "This is the lowest state found from 15 collinear starts. On the structure relaxed from parallel spins, rougher runs with fewer k-points give the states these energies in meV per Cr, by the share of Cr–Cr pairs that are opposed: none at 3.42 Å, all at 5.99 Å and all at 6.02 Å, −0.1; none at 3.42 Å, half at 5.99 Å and half at 6.02 Å, 0.0; parallel, 0; this order (1/3 at 3.42 Å, none at 5.99 Å and none at 6.02 Å), +1.1; all at 3.42 Å, all at 5.99 Å and none at 6.02 Å, +3.7. With each relaxed and with the full k-points, this state lies 0.4 meV per Cr below parallel spins. The order that is lowest in the list has no final run to set against this one, so the pattern of the opposed spins is in doubt. The gap depends on the order: in revPBE+D3 and on the same k-points, the other state, with a net moment of 3.0 μB per formula unit, has a gap that is 0.20 eV narrower. The list leaves out further states, from +1.1 up.", "Band gap (revPBE+D3): 1.88 eV, indirect. The least direct gap is 1.92 eV. That is in the zone of the magnetic cell, which is twice as large as the crystal's primitive cell and folds its bands."], "on_the_method": {"caveats": ["The order that is lowest in the list has no final run to set against this one, so the pattern of the opposed spins is in doubt.", "D3's coefficients for Cr aren't steady in this crystal. As its lengths go from 85% to 102%, their change moves D3's energy by 144 meV per atom, by the program s-dftd3. In our tests of HSE06+D3, crystals in which it moved by over 8 meV per atom typically came out 2% larger in volume than in r²SCAN+rVV10, and others 3% smaller. So this cell and its energy may be false.", "D3's coefficients change steeply with this crystal's size, which may have given it a false cell, energy, modulus or magnetic order."]}}, "run_times": {"this_calculation": ["revPBE+D3 single point, 22 runs: from 3 s (8 atoms, 32 k-points, light settings) to 9 s (32 atoms, 10 k-points, spin-polarised, light settings) on 4 vCPUs (AMD EPYC), summing to 1.9 min.", "revPBE+D3 relaxation, 2 runs (8 atoms, spin-polarised): 6 s (60 k-points, 2 steps) and 8 s (48 k-points, 7 steps) on 4 vCPUs (AMD EPYC).", "revPBE+D3 relaxation, 4 runs (spin-polarised): from 5 s (16 atoms, 32 k-points, 5 steps) to 11 s (8 atoms, 240 k-points, 2 steps) on 16 vCPUs (AMD EPYC), summing to 33 s.", "revPBE+D3 single point with band energies, 3 runs (16 atoms, 120 k-points, spin-polarised): from 14 s (bands at 86 k-points) to 52 s (bands at 33 k-points) on 16 vCPUs, summing to 1.9 min.", "s-dftd3, D3 dispersion energies at several volumes (8 atoms): 1 s on 4 vCPUs (AMD EPYC).", "Together these used 48 vCPU-minutes."]}}